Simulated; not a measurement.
{"formula": "CaV3Sb4", "space_group": "Fmmm", "property": "relaxed structure and formation energy", "method": {"name": "r²SCAN", "program": "dft", "known_error": "On magnetic metals in our tests, it missed measured formation enthalpies by 0.08 eV per atom and volumes by 2% on average. Its competing phases and elements may have used one too. Put on one zero, their energies agreed within 0.13 meV per atom in nine of ten, but about one magnetic run in fifty ended in another state."}, "notes": ["A learned potential took the relaxation's first steps, and DFT finished it. No distortion of lower symmetry was looked for, except any that an order of spins or orbitals brings, so the crystal may be unstable against one.", "The values with spin–orbit coupling rest on a further run, with no atom moved and the spins started along c. All the others leave it out.", "The hull is built from a list of measured and predicted phases of these elements, in the same method. Most of those were relaxed by a learned potential and then loosely by DFT, which in a few left the potential's cell as it was.", "In our tests the cohesive energies of 22 transition metals missed by 0.4 eV per atom on average, and a compound carries its elements' errors in proportion.", "The states at the Fermi level are averaged over about 0.1 eV.", "A label such as V1 counts that element's sites, in the structure's order.", "Our list of phases has no other structure of this formula, so none was compared.", "r²SCAN can give a metal moments that are too large, or that the real one lacks, and can choose the wrong order.", "r²SCAN's large moments on V made several metals' volumes over 5% too large in our tests."], "caution": "Some of these results are doubtful; see the notes after them.", "structure": {"cell": {"a": 5.673, "b": 10.084, "c": 24.122}, "sites": [["Ca", "8i", 0, 0, 0.1954], ["V", "8i", 0, 0, 0.4127], ["V", "16j", 0.25, 0.25, 0.0928], ["Sb", "8h", 0, 0.328, 0], ["Sb", "8i", 0, 0, 0.0645], ["Sb", "16m", 0, 0.156, 0.3179]], "relaxed_in": "r²SCAN", "before_relaxation": {"source": "a calculated one from the Open Quantum Materials Database", "space_group": "Fmmm", "cell": {"a": 5.605, "b": 9.767, "c": 24.056}, "sites": [["Ca", "8i", 0, 0, 0.1938], ["V", "8i", 0, 0, 0.41], ["V", "16j", 0.25, 0.25, 0.0927], ["Sb", "8h", 0, 0.3305, 0], ["Sb", "8i", 0, 0, 0.0638], ["Sb", "16m", 0, 0.1605, 0.3169]]}}, "values": {"formation_energy_eV_per_atom": -0.425, "energy_above_hull_meV_per_atom": 56, "cohesive_energy_eV_per_atom": 3.71, "band_gap_eV": 0.0, "states_at_fermi_level_per_eV_per_atom": 0.44, "unenhanced_sommerfeld_coefficient_mJ_per_K2_per_mol_of_atoms": 1.03, "density_g_per_cm3": 6.55, "volume_Å3_per_atom": 21.56, "magnetic_order": "antiferromagnetic", "kind_of_order_is_decided_in_this_method": true, "net_moment_μB_per_formula_unit": 0.0, "formation_energy_with_spin_orbit_eV_per_atom": -0.423, "band_gap_with_spin_orbit_eV": 0.0, "states_at_fermi_level_with_spin_orbit_per_eV_per_atom": 0.43, "dimensions_of_bonding": 3, "is_polar": false, "nearest_neighbours_Å": {"V–Sb": 2.73, "Ca–Sb": 3.16}, "neighbours": {"Ca": "9 Sb at 3.16 to 3.48 Å, 6 V (4 at 3.81 and 2 at 3.85 Å) and 2 Ca at 3.87 Å", "V1": "6 Sb (2 at 2.73, 2 at 2.77 and 2 at 2.89 Å) and 4 V at 2.90 Å", "V2": "6 Sb (2 at 2.75, 2 at 2.76 and 2 at 2.97 Å) and 4 V (2 at 2.84 and 2 at 2.90 Å)", "Sb1": "6 V (2 at 2.73 and 4 at 2.76 Å) and 2 Sb at 3.24 Å", "Sb2": "6 V (2 at 2.89 and 4 at 2.97 Å), 1 Sb at 3.11 Å and 1 Ca at 3.16 Å", "Sb3": "3 V (2 at 2.75 and 1 at 2.77 Å), 3 Sb (1 at 3.15 and 2 at 3.41 Å) and 4 Ca (2 at 3.26, 1 at 3.35 and 1 at 3.48 Å)"}, "lowest_mixture_of_other_formulas": [{"formula": "VSb", "space_group": "Cmcm", "share_of_atoms": 0.75, "formation_energy_eV_per_atom": -0.275, "structure_is_from": "the Materials Project"}, {"formula": "CaSb", "space_group": "P-62m", "share_of_atoms": 0.25, "formation_energy_eV_per_atom": -1.098, "structure_is_by_analogy": true}], "energy_above_that_mixture_meV_per_atom": 56}, "notes_on_the_results": {"notes": ["The formation energy is relative to fcc Ca, bcc V and rhombohedral Sb.", "In its magnetic order, a distortion shifts atoms by up to 0.09 Å, which is averaged out in the structure that is given."]}, "run_times": {"relaxation_and_ground_state": ["r²SCAN single point (16 atoms, 36 k-points, spin-polarised): 89 s on 4 vCPUs (AMD EPYC).", "r²SCAN single point, 13 runs (spin-polarised): from 29 s to 10 min (both of those: 16 atoms, 160 k-points, light settings) on 16 vCPUs, summing to 52 min.", "r²SCAN relaxation (16 atoms, 120 k-points, spin-polarised, 5 steps): 3.0 min on 16 vCPUs (AMD EPYC).", "r²SCAN single point (16 atoms, 160 k-points, light settings): 15 s on 4 vCPUs (AMD EPYC).", "r²SCAN single point, 40 runs (spin-polarised): from 16 s (16 atoms, 160 k-points, light settings) to 98 s (16 atoms, 320 k-points) on 16 vCPUs (AMD EPYC), summing to 24 min.", "r²SCAN relaxation, 6 runs (spin-polarised): from 28 s (16 atoms, 120 k-points, 7 steps) to 1.9 min (32 atoms, 60 k-points, 7 steps) on 16 vCPUs (AMD EPYC), summing to 7.1 min.", "r²SCAN single point with band energies (32 atoms, 160 k-points, bands at 102 k-points, spin-polarised): 3.9 min on 16 vCPUs (AMD EPYC).", "r²SCAN single point with density of states (32 atoms, 36 k-points, 288-point k-mesh for the density of states, spin-polarised): 86 s on 16 vCPUs (AMD EPYC).", "r²SCAN+SOC single point with density of states (32 atoms, 36 k-points, 288-point k-mesh for the density of states): 27 min on 16 vCPUs (AMD EPYC).", "Together these used 32 vCPU-hours."]}}